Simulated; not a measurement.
{"material": "monolayer WSe₂ on Fe(110)", "family": "contacts to monolayer semiconductors", "design": {"channel": "WSe2", "contact": "Fe", "face": null}, "system": "monolayer WSe₂ on Fe(110)", "channel": "WSe₂", "contact": "Fe", "contact_structure": "bcc", "contact_face": "(110)", "method": "One unstrained sheet on a slab of the contact, relaxed in r²SCAN+rVV10 by our DFT code, with 0.1 eV of Gaussian smearing, from a structure that the learned potential PET-MAD had chosen and relaxed. The free sheet's HSE06 band edges, with spin–orbit shifts from r²SCAN in VASP, are placed by the electrostatic potential at the sheet's innermost atoms. The values are the cells' weighted mean.", "check_against_measurements": {"summary": "Against published spectra of 18 monolayers on clean conductors (such as those of Bruix et al.), hole barriers were 0.20 eV off (root mean square, and 0.64 at worst), and the change from one channel to another 0.13 eV off, while three monolayer transistors' electron barriers (Xing et al. and Liu et al.) were 0.16 to 0.63 eV under the calculated ones. The change from one contact to another is much less sure: in those spectra it was 0.23 eV off, no better than predicting no change (0.20), and in devices, mostly of thicker flakes that were calculated as one sheet, it was 0.34 eV off against 0.42, a gain that rests on one laboratory's series, with only 5 of 14 large calculated changes measured at half their size or more. One more measured contact gave no result, as its relaxation didn't settle. A later comparison, with one spectrum each of MoSSe, WSSe, PtTe₂, phosphorene, arsenene and PbI₂ (such as that of Sakano et al.), was worse: their hole barriers were 0.38 eV off (0.73 for phosphorene), and a change of channel 0.41 eV, against 0.73 for predicting none. Beyond those, only the dichalcogenides of Mo and W, PtSe₂, InSe and GaSe were compared. The other properties, the metallic compounds and most of the other contacts weren't.", "properties": {"electron barrier": {"bar": "missed, with an error of 0.23 eV in a change of contact in spectra, against 0.20 for predicting no change, though it met the bar in devices and, over all the spectra, for a change of channel", "least_change_taken_as_resolved": "0.45 eV"}, "hole barrier": {"bar": "missed, with an error of 0.23 eV in a change of contact in spectra, against 0.20 for predicting no change, though it met the bar in devices and, over all the spectra, for a change of channel", "least_change_taken_as_resolved": "0.45 eV"}}, "failed": {"a barrier's change between two contacts, against spectra": "an error in a change of 0.23 eV, against a bar of 0.40 and 0.20 for predicting no change, though it beat that against devices"}}, "limits": "This is an ideal, clean and static contact to an undoped sheet, unlike a metal that is evaporated straight onto one. The free sheet's edges are moved rigidly, which leaves out the contact's screening of the gap and the mixing of their states. Barriers read from transistors can be far lower. Only pure Fe, Co and Ni have spin, and no charge density wave is looked for. The sheet can shift one thin slab's work function by up to about 0.3 eV.", "caution": "Some of these results are doubtful; see the notes after them.", "definitions": "The electron barrier is the sheet's conduction edge less the Fermi level, and the hole barrier the Fermi level less its valence edge. The spacing is between the two facing planes of atoms. The work of separation parts the two without letting either relax.", "free_sheet": {"structure": "2H", "lattice_A": [3.299, 3.299], "ionisation_energy_eV": 5.229, "electron_affinity_eV": 3.48}, "values": {"electron_barrier_eV": 0.785, "hole_barrier_eV": 0.964, "work_function_of_slab_underside_eV": 4.92, "vacuum_level_change_on_adding_sheet_eV": -0.672, "rigid_work_of_separation_J_per_m2": 1.168, "spacing_between_outer_planes_A": 2.362}, "cells": [{"contact_thickness": "5 planes", "contact_strains": [0.0206, -0.0001], "area_A2": 47.12, "weight": 0.5, "values": {"electron_barrier_eV": 0.792, "hole_barrier_eV": 0.957, "work_function_of_slab_underside_eV": 4.912, "vacuum_level_change_on_adding_sheet_eV": -0.658, "rigid_work_of_separation_J_per_m2": 1.169, "spacing_between_outer_planes_A": 2.36}, "largest_force_eV_per_A": 0.023, "structure_from_learned_potential": {"cell_A": [[0.0, 5.714, 0.0], [-8.247, -2.857, 0.0], [0.0, 0.0, 26.78]], "symbols": ["W", "Se", "Se", "W", "Se", "Se", "W", "Se", "Se", "W", "Se", "Se", "W", "Se", "Se", "Fe", "Fe", "Fe", "Fe", "Fe", "Fe", "Fe", "Fe", "Fe", "Fe", "Fe", "Fe", "Fe", "Fe", "Fe", "Fe", "Fe", "Fe", "Fe", "Fe", "Fe", "Fe", "Fe", "Fe", "Fe", "Fe", "Fe", "Fe", "Fe", "Fe", "Fe", "Fe", "Fe", "Fe", "Fe", "Fe", "Fe", "Fe", "Fe", "Fe"], "positions_A": [[-7.533, 0.032, 18.123], [-7.546, 1.942, 19.78], [-7.486, 1.913, 16.416], [-4.263, 0.037, 18.074], [-4.239, 1.925, 19.767], [-4.235, 1.975, 16.402], [-5.891, 2.891, 18.124], [-5.878, 4.8, 19.779], [-5.942, 4.762, 16.403], [-0.921, 0.039, 18.08], [-0.94, 1.928, 19.769], [-0.945, 1.974, 16.408], [-2.591, 2.892, 18.109], [-2.592, 4.812, 19.744], [-2.588, 4.786, 16.437], [-6.664, -1.361, 14.11], [-4.734, 0.135, 14.103], [-6.833, 1.48, 14.156], [-0.548, 0.075, 14.07], [-2.631, 1.334, 14.07], [-4.673, 2.682, 14.134], [-0.621, 2.681, 14.144], [-2.654, 4.444, 14.132], [-6.185, 2.857, 12.363], [-4.124, -1.428, 12.363], [-6.185, 0.0, 12.363], [-8.247, 1.428, 12.363], [-2.062, 0.0, 12.363], [-4.124, 1.428, 12.363], [0.0, 1.428, 12.363], [-2.062, 2.857, 12.363], [-6.185, 1.428, 10.498], [-4.124, 2.857, 10.498], [-6.185, -1.428, 10.498], [-8.247, 0.0, 10.498], [-2.062, 4.285, 10.498], [-4.124, 0.0, 10.498], [-8.247, 2.857, 10.498], [-2.062, 1.428, 10.498], [-6.185, 0.0, 8.696], [-4.124, 1.428, 8.696], [-6.185, 2.857, 8.696], [-8.247, -1.428, 8.696], [-2.062, 2.857, 8.696], [-4.124, -1.428, 8.696], [-8.247, 1.428, 8.696], [-2.062, 0.0, 8.696], [-6.185, -1.428, 7.0], [-4.124, 0.0, 7.0], [-6.185, 1.428, 7.0], [-8.247, -2.857, 7.0], [-2.062, 1.428, 7.0], [-4.124, 2.857, 7.0], [-8.247, 0.0, 7.0], [-2.062, 4.285, 7.0]]}, "structure_after_dft": {"cell_A": [[0.0, 5.714, 0.0], [-8.247, -2.857, 0.0], [0.0, 0.0, 26.78]], "symbols": ["W", "Se", "Se", "W", "Se", "Se", "W", "Se", "Se", "W", "Se", "Se", "W", "Se", "Se", "Fe", "Fe", "Fe", "Fe", "Fe", "Fe", "Fe", "Fe", "Fe", "Fe", "Fe", "Fe", "Fe", "Fe", "Fe", "Fe", "Fe", "Fe", "Fe", "Fe", "Fe", "Fe", "Fe", "Fe", "Fe", "Fe", "Fe", "Fe", "Fe", "Fe", "Fe", "Fe", "Fe", "Fe", "Fe", "Fe", "Fe", "Fe", "Fe", "Fe"], "positions_A": [[-7.449, -0.43, 18.463], [-7.447, 1.47, 20.129], [-7.434, 1.475, 16.743], [-4.147, -0.434, 18.452], [-4.147, 1.465, 20.123], [-4.148, 1.486, 16.725], [-5.802, 2.417, 18.471], [-5.795, 4.329, 20.122], [-5.809, 4.312, 16.785], [-0.845, -0.431, 18.464], [-0.847, 1.47, 20.128], [-0.86, 1.474, 16.747], [-2.492, 2.418, 18.471], [-2.499, 4.329, 20.122], [-2.484, 4.313, 16.784], [-6.148, -1.429, 14.378], [-4.124, 0.013, 14.447], [-6.213, 1.429, 14.373], [0.014, -0.002, 14.416], [-2.027, 1.425, 14.375], [-4.123, 2.847, 14.387], [-0.012, 2.856, 14.417], [-2.1, 4.286, 14.378], [-6.185, 2.857, 12.403], [-4.124, -1.428, 12.403], [-6.185, 0.0, 12.403], [-8.247, 1.428, 12.403], [-2.062, 0.0, 12.403], [-4.124, 1.428, 12.403], [0.0, 1.428, 12.403], [-2.062, 2.857, 12.403], [-6.185, 1.428, 10.4], [-4.124, 2.857, 10.4], [-6.185, -1.428, 10.4], [-8.247, 0.0, 10.4], [-2.062, 4.285, 10.4], [-4.124, 0.0, 10.4], [-8.247, 2.857, 10.4], [-2.062, 1.428, 10.4], [-6.185, 0.0, 8.401], [-4.124, 1.428, 8.401], [-6.185, 2.857, 8.401], [-8.247, -1.428, 8.401], [-2.062, 2.857, 8.401], [-4.124, -1.428, 8.401], [-8.247, 1.428, 8.401], [-2.062, 0.0, 8.401], [-6.185, -1.428, 6.436], [-4.124, 0.0, 6.436], [-6.185, 1.428, 6.436], [-8.247, -2.857, 6.436], [-2.062, 1.428, 6.436], [-4.124, 2.857, 6.436], [-8.247, 0.0, 6.436], [-2.062, 4.285, 6.436]]}}, {"contact_thickness": "6 planes", "contact_strains": [0.0206, -0.0001], "area_A2": 47.12, "weight": 0.5, "values": {"electron_barrier_eV": 0.778, "hole_barrier_eV": 0.971, "work_function_of_slab_underside_eV": 4.927, "vacuum_level_change_on_adding_sheet_eV": -0.687, "rigid_work_of_separation_J_per_m2": 1.168, "spacing_between_outer_planes_A": 2.365}, "largest_force_eV_per_A": 0.019, "structure_from_learned_potential": {"cell_A": [[0.0, 5.714, 0.0], [-8.247, -2.857, 0.0], [0.0, 0.0, 28.574]], "symbols": ["W", "Se", "Se", "W", "Se", "Se", "W", "Se", "Se", "W", "Se", "Se", "W", "Se", "Se", "Fe", "Fe", "Fe", "Fe", "Fe", "Fe", "Fe", "Fe", "Fe", "Fe", "Fe", "Fe", "Fe", "Fe", "Fe", "Fe", "Fe", "Fe", "Fe", "Fe", "Fe", "Fe", "Fe", "Fe", "Fe", "Fe", "Fe", "Fe", "Fe", "Fe", "Fe", "Fe", "Fe", "Fe", "Fe", "Fe", "Fe", "Fe", "Fe", "Fe", "Fe", "Fe", "Fe", "Fe", "Fe", "Fe", "Fe", "Fe"], "positions_A": [[-9.182, 2.904, 19.875], [-9.2, 4.793, 21.564], [-9.205, 4.839, 18.205], [-5.904, 2.9, 19.918], [-5.891, 4.807, 21.574], [-5.956, 4.77, 18.196], [-7.546, 5.753, 19.917], [-7.558, 7.664, 21.574], [-7.5, 7.635, 18.21], [-2.604, 2.9, 19.904], [-2.606, 4.82, 21.539], [-2.602, 4.794, 18.232], [-4.276, 5.758, 19.869], [-4.253, 7.646, 21.562], [-4.248, 7.696, 18.198], [-6.68, -1.36, 15.904], [-4.755, 0.142, 15.898], [-6.85, 1.486, 15.951], [-0.566, 0.077, 15.863], [-2.649, 1.327, 15.862], [-4.689, 2.677, 15.928], [-0.641, 2.672, 15.938], [-2.675, 4.456, 15.927], [-6.185, 2.857, 14.149], [-4.124, -1.428, 14.149], [-6.185, 0.0, 14.149], [-8.247, 1.428, 14.149], [-2.062, 0.0, 14.149], [-4.124, 1.428, 14.149], [0.0, 1.428, 14.149], [-2.062, 2.857, 14.149], [-6.185, 1.428, 12.308], [-4.124, 2.857, 12.308], [-6.185, -1.428, 12.308], [-8.247, 0.0, 12.308], [-2.062, 4.285, 12.308], [-4.124, 0.0, 12.308], [-8.247, 2.857, 12.308], [-2.062, 1.428, 12.308], [-6.185, 0.0, 10.503], [-4.124, 1.428, 10.503], [-6.185, 2.857, 10.503], [-8.247, -1.428, 10.503], [-2.062, 2.857, 10.503], [-4.124, -1.428, 10.503], [-8.247, 1.428, 10.503], [-2.062, 0.0, 10.503], [-6.185, -1.428, 8.699], [-4.124, 0.0, 8.699], [-6.185, 1.428, 8.699], [-8.247, -2.857, 8.699], [-2.062, 1.428, 8.699], [-4.124, 2.857, 8.699], [-8.247, 0.0, 8.699], [-2.062, 4.285, 8.699], [-6.185, 2.857, 7.0], [-4.124, -1.428, 7.0], [-6.185, 0.0, 7.0], [-8.247, 1.428, 7.0], [-2.062, 0.0, 7.0], [-4.124, 1.428, 7.0], [-8.247, -1.428, 7.0], [-2.062, 2.857, 7.0]]}, "structure_after_dft": {"cell_A": [[0.0, 5.714, 0.0], [-8.247, -2.857, 0.0], [0.0, 0.0, 28.574]], "symbols": ["W", "Se", "Se", "W", "Se", "Se", "W", "Se", "Se", "W", "Se", "Se", "W", "Se", "Se", "Fe", "Fe", "Fe", "Fe", "Fe", "Fe", "Fe", "Fe", "Fe", "Fe", "Fe", "Fe", "Fe", "Fe", "Fe", "Fe", "Fe", "Fe", "Fe", "Fe", "Fe", "Fe", "Fe", "Fe", "Fe", "Fe", "Fe", "Fe", "Fe", "Fe", "Fe", "Fe", "Fe", "Fe", "Fe", "Fe", "Fe", "Fe", "Fe", "Fe", "Fe", "Fe", "Fe", "Fe", "Fe", "Fe", "Fe", "Fe"], "positions_A": [[-9.112, 2.399, 20.366], [-9.113, 4.301, 22.029], [-9.125, 4.303, 18.648], [-5.822, 2.392, 20.371], [-5.815, 4.303, 22.024], [-5.827, 4.288, 18.687], [-7.468, 5.257, 20.364], [-7.466, 7.158, 22.029], [-7.455, 7.163, 18.641], [-2.511, 2.392, 20.371], [-2.518, 4.302, 22.024], [-2.505, 4.288, 18.685], [-4.166, 5.253, 20.355], [-4.166, 7.154, 22.023], [-4.168, 7.172, 18.628], [-6.154, -1.431, 16.274], [-4.124, 0.01, 16.341], [-6.218, 1.422, 16.27], [0.012, -0.003, 16.313], [-2.026, 1.425, 16.274], [-4.127, 2.848, 16.287], [-0.014, 2.859, 16.314], [-2.104, 4.282, 16.274], [-6.185, 2.857, 14.294], [-4.124, -1.428, 14.294], [-6.185, 0.0, 14.294], [-8.247, 1.428, 14.294], [-2.062, 0.0, 14.294], [-4.124, 1.428, 14.294], [0.0, 1.428, 14.294], [-2.062, 2.857, 14.294], [-6.185, 1.428, 12.285], [-4.124, 2.857, 12.285], [-6.185, -1.428, 12.285], [-8.247, 0.0, 12.285], [-2.062, 4.285, 12.285], [-4.124, 0.0, 12.285], [-8.247, 2.857, 12.285], [-2.062, 1.428, 12.285], [-6.185, 0.0, 10.282], [-4.124, 1.428, 10.282], [-6.185, 2.857, 10.282], [-8.247, -1.428, 10.282], [-2.062, 2.857, 10.282], [-4.124, -1.428, 10.282], [-8.247, 1.428, 10.282], [-2.062, 0.0, 10.282], [-6.185, -1.428, 8.276], [-4.124, 0.0, 8.276], [-6.185, 1.428, 8.276], [-8.247, -2.857, 8.276], [-2.062, 1.428, 8.276], [-4.124, 2.857, 8.276], [-8.247, 0.0, 8.276], [-2.062, 4.285, 8.276], [-6.185, 2.857, 6.306], [-4.124, -1.428, 6.306], [-6.185, 0.0, 6.306], [-8.247, 1.428, 6.306], [-2.062, 0.0, 6.306], [-4.124, 1.428, 6.306], [-8.247, -1.428, 6.306], [-2.062, 2.857, 6.306]]}}], "notes_on_the_results": {"notes": ["the sheet is chemically bound, by over 1 J/m², so mixed states may lie in its gap, and the barriers only say where the free sheet's edges would lie"]}, "run_times": ["starting structure from the learned potential PET-MAD, 2 runs (55 to 63 atoms): 36 to 47 s each on 16 vCPUs (AMD EPYC, Intel Xeon).", "r²SCAN+rVV10 relaxation in our DFT code, 2 runs (55 to 63 atoms): 833 to 1,045 s each on 60 vCPUs (AMD EPYC).", "r²SCAN+rVV10 single point in our DFT code, 2 runs (55 to 63 atoms): 900 to 1,709 s each on 60 vCPUs (AMD EPYC).", "r²SCAN+rVV10 single points on the whole and its two parts in our DFT code, 2 runs (55 to 63 atoms): 245 to 428 s each on 60 vCPUs (AMD EPYC)."]}